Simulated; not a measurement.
{"formula": "WO3", "space_group": "P2_1/c", "property": "core-level binding energy in X-ray photoemission", "of": {"line": "O 1s"}, "method": {"name": "HSE06 without the valence electrons' spin–orbit coupling, with a core electron taken out of one atom in a supercell of 64 atoms, and the valence electrons relaxed (ΔSCF)", "program": "dft", "known_error": "In our tests without moments, this calculation in HSE06 missed 25 measured lines of B to Ti by 0.45 eV on average, mostly on the low side."}, "notes": ["The hole leaves the supercell charged. The DFT code adds 0.41 eV for its periodic images, with the electrons' permittivity of 4.6 to 6.0 that it gives in r²SCAN.", "Counted from the valence band's top, an energy tells as much of that top as of the atom's charge, and a spectrum that is counted from the Fermi level would lie higher.", "The sites of O are numbered as the structure lists them, and a value without a site is the mean over its atoms.", "The energies are the calculation's own, with no measured line to set their scale. In the supercell, the DFT code's search for a lower state of the electrons was off. Satellites, vibrations and surfaces are left out.", "The remaining notes are on the crystal's structure and ground state.", "The gap in r²SCAN is typically 20 to 30% too narrow, by our tests."], "structure": {"cell": {"a": 5.285, "b": 5.193, "c": 7.741, "beta": 91.37}, "sites": [["W", "4e", 0.2458, 0.2351, 0.2139], ["O", "4e", 0.0394, 0.5371, 0.2827], ["O", "4e", 0.2482, 0.1848, 0.4941], ["O", "4e", 0.4688, 0.5314, 0.7173]], "relaxed_in": "r²SCAN", "starting_structure": "a calculated one from the Materials Project"}, "values": {"binding_energy_from_the_valence_band_top_eV": 526.76, "binding_energy_from_the_valence_band_top_by_site_eV": {"O1": 526.71, "O2": 526.84, "O3": 526.72}, "counted_from": "the valence band's top"}, "ground_state": {"method": "r²SCAN", "program": "dft", "energy_above_hull_meV_per_atom": 0, "magnetic_order": "none"}, "notes_on_the_results": {"notes": ["The same calculation in plain r²SCAN gives a mean of 528.12 eV. Part of that difference is the core's own, and alike in all of the element's crystals."]}, "run_times": {"this_property": ["HSE06 single point (16 atoms, 24 k-points): 23 s on 16 vCPUs (AMD EPYC).", "r²SCAN DFPT permittivity and Born charges with their ground state (16 atoms, 90 k-points, 240-point k-mesh for the field's response in a reduced basis): 3.4 min on 16 vCPUs (Intel Xeon).", "pydefect, image-charge correction: 2 s on 4 vCPUs (AMD EPYC).", "HSE06 ΔSCF core-level binding energy from a ground state and a spin-polarised core-hole run, 3 runs (64 atoms, 6 k-points): 15 to 19 min each on 16 vCPUs (AMD EPYC), summing to 51 min.", "r²SCAN single point (16 atoms, 24 k-points): 3 s on 4 vCPUs (AMD EPYC).", "r²SCAN ΔSCF core-level binding energy from a ground state and a spin-polarised core-hole run, 3 runs (64 atoms, 6 k-points): 35 to 36 s each on 16 vCPUs (AMD EPYC), summing to 1.8 min.", "Together these used 15 vCPU-hours."]}}